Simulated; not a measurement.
{"formula": "KSrScSi2O7", "space_group": "P2_1/c", "property": "effective masses", "method": {"name": "r²SCAN without spin–orbit coupling or phonons, as the bare bands' conductivity masses, averaged over each edge's carriers at 300 K", "program": "The DFT code and BoltzTraP2 26.3.1"}, "notes": ["A carrier's mass is the harmonic mean over directions.", "The distance to the next band is the least at one k-point, among the states within 0.1 eV of the edge.", "A density-of-states mass gives the effective density of states at 300 K, and can lie under the conductivity mass where a band isn't parabolic.", "The remaining notes are on the crystal's structure and ground state.", "The gap in r²SCAN is typically 20 to 30% too narrow, by our tests."], "caution": "Some of these results are doubtful; see the notes after them.", "values": {"electron_mass_mₑ": 3.1, "electron_masses_by_direction_mₑ": {"along b": 2.8, "at 12° from the normal to the bc plane": 3.2, "at 12° from c": 3.5}, "electron_density_of_states_mass_mₑ": 1.7, "effective_density_of_conduction_states_at_300_K_per_cm3": 5.8e+19, "conduction_bottom_at": "Γ", "distance_to_the_next_conduction_band_eV": 0.02, "hole_mass_mₑ": 2.5, "hole_masses_by_direction_mₑ": {"along b": 1.8, "at 12° from the normal to the bc plane": 2.1, "at 12° from c": 5.6}, "hole_density_of_states_mass_mₑ": 2.4, "effective_density_of_valence_states_at_300_K_per_cm3": 9.4e+19, "valence_top_at": "Γ", "distance_to_the_next_valence_band_eV": 0.0}, "structure": {"cell": {"a": 9.448, "b": 5.482, "c": 13.693, "beta": 117.5}, "sites": [["K", "4e", 0.0091, 0.2323, 0.1397], ["Sr", "4e", 0.4713, 0.2297, 0.3258], ["Sc", "4e", 0.266, 0.2356, 0.5238], ["Si", "4e", 0.1677, 0.7424, 0.1431], ["Si", "4e", 0.3309, 0.7216, 0.3834], ["O", "4e", 0.0207, 0.2328, 0.4403], ["O", "4e", 0.1754, 0.7004, 0.7649], ["O", "4e", 0.2629, 0.011, 0.6527], ["O", "4e", 0.2637, 0.5344, 0.622], ["O", "4e", 0.3078, 0.0598, 0.9102], ["O", "4e", 0.3275, 0.5904, 0.9724], ["O", "4e", 0.4843, 0.7482, 0.3602]], "relaxed_in": "r²SCAN", "starting_structure": "a measured one from the Crystallography Open Database"}, "ground_state": {"method": "r²SCAN", "program": "dft", "energy_above_hull_meV_per_atom": 0, "magnetic_order": "none"}, "notes_on_the_results": {"on_the_method": {"known_error": "We have no test on bands as narrow as its electrons', whose masses depend strongly on the functional, and whose real carriers often hop as small polarons, while in our tests the holes' masses of nine semiconductors were 13% off HSE06's."}}, "run_times": {"this_property": ["r²SCAN single point with band energies, 5 runs (48 atoms, 18 k-points): from 21 s (bands at 33 k-points) to 2.7 min (bands at 320 k-points) on 16 vCPUs (AMD EPYC), summing to 7.3 min.", "BoltzTraP2, band interpolation and Boltzmann transport (48 atoms, 25 bands, 279 irreducible k-points): 7 s on 4 vCPUs (AMD EPYC).", "Together these used 2.0 vCPU-hours."]}}